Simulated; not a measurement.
{"series": "on α-cristobalite SiO₂(101) with 4.9 single silanols per nm²: first SbL₃ binds at O–H and loses L as HL; and in this step the radical O takes a hydrogen from the grafted group's L", "what_changes": "the ligand L", "about": "These values are gathered from the members' own records, and the series may have further members that aren't given here. A pair of members is compared in the methods that have both. The methods disagree on it if two put it in opposite orders, each by more than any stated margin, and it's otherwise too close to tell if one is within that margin. Signs are counted likewise. A percentage is null where the mean size is within the margin. Agreement between methods doesn't show that they're right.", "quantities": [{"quantity": "the reaction energy, in eV", "methods_and_checks": ["Plane-wave PAW DFT on slabs in the DFT code, with no zero-point terms. A learned potential proposed the structures, r²SCAN+rVV10 converged them, and any other method is a single point on those. This sort of step hasn't been checked against measurements. Where 17 of our saddles' energies from the gas were set against experiments, mostly for small molecules on silicon and metals, r²SCAN+rVV10 was off by 0.38 eV on average (70% of their mean size), and too low in 16. On the same structures the error was 0.30 eV (55%) in rev-vdW-DF2, 0.28 eV (51%) in RPBE. RPBE has no dispersion term, so can put a state that dispersion binds, as it does a large adsorbed molecule, far too high. The methods' agreement is therefore also counted without it."], "members": [{"member": "NMe₂", "r²SCAN+rVV10": -0.66, "HSE06-D3(BJ)": -0.56, "rev-vdW-DF2": -0.73, "RPBE": -0.86, "ωB97M-V": -0.45}, {"member": "OEt", "r²SCAN+rVV10": -0.55, "HSE06-D3(BJ)": -0.37, "rev-vdW-DF2": -0.56, "RPBE": -0.61, "ωB97M-V": -0.25}], "agreement": {"margin": 0.03, "all methods but RPBE": {"on_each_member's_sign": {"agree": 2, "disagree": 0}, "on_each_pair's_order": {"agree": 1, "disagree": 0}}, "all methods": {"on_each_member's_sign": {"agree": 2, "disagree": 0}, "on_each_pair's_order": {"agree": 1, "disagree": 0}}, "HSE06-D3(BJ) against r²SCAN+rVV10": {"on_each_member's_sign": {"agree": 2, "disagree": 0}, "on_each_pair's_order": {"agree": 1, "disagree": 0}, "mean_difference": 0.14, "mean_absolute_difference_as_percent_of_the_mean_size": 23.1, "mean_absolute_difference_in_changes_between_members_as_percent_of_their_mean_size": 72.7}, "rev-vdW-DF2 against r²SCAN+rVV10": {"on_each_member's_sign": {"agree": 2, "disagree": 0}, "on_each_pair's_order": {"agree": 1, "disagree": 0}, "mean_difference": -0.04, "mean_absolute_difference_as_percent_of_the_mean_size": 6.6, "mean_absolute_difference_in_changes_between_members_as_percent_of_their_mean_size": 54.5}, "ωB97M-V against r²SCAN+rVV10": {"on_each_member's_sign": {"agree": 2, "disagree": 0}, "on_each_pair's_order": {"agree": 1, "disagree": 0}, "mean_difference": 0.255, "mean_absolute_difference_as_percent_of_the_mean_size": 42.1, "mean_absolute_difference_in_changes_between_members_as_percent_of_their_mean_size": 81.8}, "RPBE against r²SCAN+rVV10": {"on_each_member's_sign": {"agree": 2, "disagree": 0}, "on_each_pair's_order": {"agree": 1, "disagree": 0}, "mean_difference": -0.13, "mean_absolute_difference_as_percent_of_the_mean_size": 21.5, "mean_absolute_difference_in_changes_between_members_as_percent_of_their_mean_size": 127.3}}}]}